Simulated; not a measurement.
{"material": "amorphous In₆₇Al₃₃ oxide", "nominal_atomic_percent": {"Al": 13.2, "In": 26.8, "O": 60.0}, "how_its_cells_were_made": "The learned potential PET-MAD-S 1.6 cooled 6 melts of about 100 atoms (starting temperature 3200 to 3800 K) at 71 to 240 K/ps, with its pressure corrected to DFT's, to 45% of their starting temperature, and then to 300 K in a few ps. VASP, in r²SCAN+rVV10 without spin, then relaxed each glass's atoms and volume at 0 K. Springs kept the hot anions from pairing. So fast a quench leaves more disorder than a real glass has, and the composition may really crystallise or unmix.", "cell": "Number 2 of 6. One cell's values scatter about the glass's.", "atoms_in_the_cell": {"Al": 13, "In": 27, "O": 60}, "structure": {"method": "A learned potential's quench, last relaxed in r²SCAN+rVV10 by our DFT code.", "cubic_cell_side_angstrom": 10.961, "positions_angstrom": {"Al": [[3.92, 8.79, 3.58], [10.01, 0.11, 5.74], [3.01, 5.15, 10.46], [7.36, 4.41, 3.43], [7.55, 3.1, 0.62], [9.12, 4.11, 9.09], [4.1, 3.79, 3.83], [9.83, 2.82, 6.85], [0.82, 8.33, 4.38], [3.01, 6.63, 4.89], [9.65, 9.8, 3.03], [6.39, 7.9, 9.37], [6.21, 0.48, 0.04]], "In": [[1.46, 7.57, 1.49], [9.71, 5.27, 1.19], [9.63, 7.5, 9.98], [4.15, 2.54, 0.11], [9.52, 0.51, 10.83], [1.07, 10.11, 9.58], [3.19, 7.54, 8.56], [4.21, 0.75, 8.16], [5.76, 4.47, 9.15], [7.75, 0.05, 7.98], [5.67, 9.31, 6.44], [1.28, 2.41, 9.17], [1.62, 2.41, 5.66], [6.89, 7.32, 4.04], [4.08, 0.73, 4.11], [2.22, 9.94, 6.53], [10.52, 5.44, 4.49], [4.15, 9.41, 0.48], [6.66, 2.47, 5.91], [1.68, 3.21, 2.1], [3.68, 4.64, 6.99], [4.73, 6.03, 1.98], [10.31, 8.42, 7.07], [1.57, 0.08, 1.75], [9.54, 2.15, 3.09], [7.65, 5.97, 6.91], [7.59, 8.76, 1.42]], "O": [[10.73, 4.27, 2.67], [4.73, 8.02, 9.99], [7.6, 3.69, 9.92], [6.51, 6.31, 8.64], [9.85, 5.29, 10.13], [6.05, 10.1, 1.15], [7.69, 7.91, 10.54], [10.02, 9.6, 9.57], [2.15, 6.64, 10.71], [3.31, 10.31, 2.77], [6.48, 7.11, 2.06], [3.93, 9.45, 7.61], [10.74, 3.65, 5.48], [2.08, 3.66, 10.7], [2.56, 8.59, 4.82], [8.26, 5.62, 4.41], [5.15, 2.42, 4.5], [7.63, 0.58, 9.96], [5.93, 0.61, 6.94], [9.13, 10.24, 1.43], [1.47, 6.71, 3.62], [3.09, 0.76, 5.97], [9.02, 10.02, 6.73], [0.4, 9.24, 2.89], [3.7, 5.46, 8.87], [1.31, 8.62, 8.08], [10.24, 2.79, 8.68], [4.69, 4.74, 0.14], [0.47, 1.56, 2.65], [0.57, 0.92, 10.71], [9.01, 2.22, 1.02], [6.13, 2.09, 0.81], [2.69, 2.52, 3.91], [10.35, 7.23, 1.04], [4.58, 2.69, 9.03], [10.64, 7.31, 5.32], [5.87, 4.21, 6.91], [3.25, 4.83, 4.99], [5.15, 9.79, 4.49], [9.47, 0.25, 4.09], [6.68, 9.24, 8.28], [4.62, 0.26, 10.24], [3.6, 7.92, 1.92], [3.04, 6.7, 6.66], [9.25, 7.0, 8.01], [0.36, 9.77, 5.56], [7.91, 2.89, 4.1], [8.44, 1.68, 6.67], [2.13, 0.56, 8.49], [2.13, 3.32, 7.45], [7.83, 4.48, 1.71], [10.96, 1.36, 6.47], [2.97, 1.63, 1.42], [8.77, 4.3, 7.36], [4.53, 7.14, 4.09], [1.98, 9.46, 0.38], [6.76, 7.58, 6.01], [5.65, 4.7, 3.43], [3.28, 4.51, 2.33], [8.43, 8.6, 3.37]]}}, "density": {"method": "The volume that VASP's r²SCAN+rVV10 gave after the learned potential's quench.", "known_error": "It was 4% from the measured density (root mean square) in 45 oxide glasses and dense films.", "g_per_cm3": 5.56}, "thermal_conductivity": {"method": "Calculated by the harmonic theory of Allen and Feldman, in r²SCAN+rVV10 without spin, by our plane-wave PAW DFT code. That relaxed the cell's atoms again at its volume, to 0.003 eV/Å, and found its force constants by perturbation theory, at 500 eV and Γ. They were interpolated to 4×4×4 wavevectors, with the long-ranged forces of the Born charges. A mode's diffusivity sums its couplings to the others by the heat flux, and we gave that sum's delta function a Gaussian's standard deviation of 1.2 meV, which is four spacings of the lower half of the modes. The modes have Bose–Einstein statistics, and the structure is frozen at every temperature. Anharmonicity, the long free paths of sound waves, any electrons' heat and a film's interfaces are left out.", "known_error": "It usually reads low, and it failed its check on films. For about 55 bulk oxide glasses at room temperature, it gave a median 0.8 of the measured value, and 0.65 to 1.1 for eight in ten. About a quarter of those were measured as diffusivities, which we multiplied by our own heat capacities. For 19 oxide and nitride films the median was 0.8 too, but that range was 0.5 to 1.6, and it predicted the changes between one laboratory's films no better than assuming none. In–Zn and In–Ga–Zn oxides read 0.45 to 0.75, and no oxide of Hf or Zr could be checked. Other temperatures are nearly unchecked, and the cold values can be much lower still, as Si₃N₄'s was at 100 K.", "at_300_k_w_per_m_k": 0.726, "along_x_y_and_z_at_300_k_w_per_m_k": [0.665, 0.785, 0.728], "by_temperature_w_per_m_k": {"100 K": 0.403, "150 K": 0.53, "200 K": 0.619, "250 K": 0.681, "300 K": 0.726, "400 K": 0.782, "500 K": 0.813, "600 K": 0.832}}, "dielectric_response": {"method": "Perturbation theory in r²SCAN+rVV10 by our DFT code, on a shifted 2×2×2 mesh, with the ions' part from the harmonic modes at Γ. One soft mode can dominate that part in a cell.", "known_error": "These weren't themselves checked against measurements. In 356 oxide cells both constants were a median 2% above those of a method in VASP, whose static constant erred by about 25% against measured oxides. That one was 1.6 to 1.8 times too high for five of nine films with much La or Zr, and only 0.4 to 0.6 of the four highest measured constants, those of Nb₂O₅, SrTa₂O₆, LaLuO₃ and a bismuth borate.", "electronic_dielectric_constant": 3.79, "static_dielectric_constant": 12.9, "mean_born_charges_e": {"Al": 2.74, "In": 3.18, "O": -2.02}}, "notes_on_the_results": {"remarks": ["1 of the 6 melts showed Bragg peaks at first, and ended amorphous only when cooled again, faster."]}, "run_times": ["r²SCAN+rVV10 relaxation, perturbation theory with a field and Allen–Feldman sums in our DFT code (100 atoms): 639 s on 16 vCPUs (AMD EPYC)."]}